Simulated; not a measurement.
{"formula": "LaAgOS", "space_group": "P4/nmm", "property": "spin–orbit splittings at the band edges", "method": {"name": "r²SCAN with spin–orbit coupling", "program": "dft", "known_error": "In our tests on 11 semiconductors with no atom heavier than tellurium, r²SCAN's split-off energies were typically 5% under the measured ones (in Carrier and Wei, arXiv:cond-mat/0403409), while its gaps are usually too narrow, and its spin splittings have had only one test against measurement (Sakano et al., arXiv:1205.3005)."}, "notes": ["The bands, and so the gap, were made self-consistent with spin–orbit coupling, with no atom moved.", "The crystal has an inversion, which with time reversal keeps every level twofold, so no band's spins are split.", "The remaining notes are on the crystal's structure and ground state.", "r²SCAN puts Cu's and Ag's filled d levels too high, so such a compound's gap is typically 0.6 to 1.1 eV too narrow, and can close."], "values": {"r²SCAN_gap_without_the_coupling_eV": 1.77, "r²SCAN_gap_with_the_coupling_eV": 1.76, "valence_top_at": "Γ", "conduction_bottom_at": "Γ", "valence_spin_splitting_meV": 0, "valence_spin_splitting_coefficient_α_eV_Å": 0, "conduction_spin_splitting_meV": 0, "conduction_spin_splitting_coefficient_α_eV_Å": 0}, "structure": {"origin_choice": 2, "cell": {"a": 4.069, "c": 9.099}, "sites": [["Ag", "2a", 0.75, 0.25, 0], ["La", "2c", 0.25, 0.25, 0.3646], ["O", "2b", 0.75, 0.25, 0.5], ["S", "2c", 0.25, 0.25, 0.8081]], "relaxed_in": "r²SCAN", "starting_structure": "a measured one from the Crystallography Open Database"}, "ground_state": {"method": "r²SCAN", "program": "dft", "energy_above_hull_meV_per_atom": 0, "magnetic_order": "none"}, "notes_on_the_results": {"notes": ["Without the coupling, neither edge is a threefold level that lies clear of the other bands, so no split-off energy is given."]}, "run_times": {"this_property": ["r²SCAN+SOC single point with band energies (8 atoms, 64 k-points, with a search for the band edges): 34 s on 16 vCPUs (AMD EPYC)."]}}